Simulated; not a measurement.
{"formula": "C12H16O7", "space_group": "P-1", "property": "orbital make-up of the electronic states", "method": {"name": "r²SCAN+rVV10, with Löwdin's projections of the states", "program": "our DFT code", "known_error": "In our tests on 61 crystals, our DFT code and VASP agreed within 0.05 eV on a centre and 1 point on a share nine times in ten, but another choice of orbitals often changes a share by 10 to 60% of itself, and typically moves a centre by 0.1 eV, or by 0.3 for an early metal's d and 0.7 for a metal's p."}, "notes": ["Our DFT code projects the states on free atoms' orbitals, made orthogonal by Löwdin's method, and our own script averages over energy, so counts and shares are approximate.", "A shell's centre is the mean energy of the middle 80% of its filled states, over all its element's atoms, and its marks are the means around their 10% and 90% points. Its count includes its share of the bonds, so a formally empty shell has one too.", "Energies are from the valence-band top, and states are counted down to −12 eV. A shell may have gaps between its marks, so its centre is a mean and needn't be a level. Weight in a distant band can pull a mark far out, and the centre too.", "The shares of the highest filled and the lowest empty state are means over any states that are degenerate with them. Those within 0.3 eV can differ, since a flatter band nearby can outweigh that state.", "The rest of the states lies in shells that aren't named, such as most elements' outer s, or in no orbital, as between the atoms.", "The remaining notes are on the crystal's structure and ground state.", "In a crystal of molecules, the gap in r²SCAN+rVV10 was typically 35 to 45% narrower than by G₀W₀ in our tests."], "caution": "Some of these results are doubtful; see the notes after them.", "values": {"filled_shells": {"C 2p": {"electrons_per_atom": 2.6, "centre_eV": -5.15, "lower_mark_eV": -9.2, "upper_mark_eV": -2.3}, "H 1s": {"electrons_per_atom": 0.7, "centre_eV": -4.94, "lower_mark_eV": -10.1, "upper_mark_eV": -2.3}, "O 2p": {"electrons_per_atom": 4.4, "centre_eV": -3.93, "lower_mark_eV": -8.1, "upper_mark_eV": -0.9}}, "shares_within_0.3_eV_of_the_valence_band_top_percent": {"O 2p": 64, "C 2p": 28, "H 1s": 4, "the rest": 4}, "shares_within_0.3_eV_of_the_conduction_band_bottom_percent": {"C 2p": 57, "O 2p": 31, "H 1s": 7, "the rest": 6}, "shares_of_the_highest_filled_state_percent": {"O 2p": 63, "C 2p": 30, "H 1s": 3, "the rest": 4}, "shares_of_the_lowest_empty_state_percent": {"C 2p": 55, "O 2p": 30, "H 1s": 9, "the rest": 6}}, "structure": {"cell": {"a": 8.037, "b": 8.669, "c": 10.052, "alpha": 69.32, "beta": 77.13, "gamma": 68.93}, "sites": [["C", "2i", 0.048, 0.2214, 0.0566], ["C", "2i", 0.0502, 0.9236, 0.712], ["C", "2i", 0.0866, 0.7138, 0.0501], ["C", "2i", 0.1422, 0.7251, 0.753], ["C", "2i", 0.1816, 0.647, 0.6321], ["C", "2i", 0.1785, 0.0311, 0.6492], ["C", "2i", 0.2369, 0.2108, 0.9901], ["C", "2i", 0.2683, 0.2313, 0.4414], ["C", "2i", 0.2767, 0.6987, 0.9736], ["C", "2i", 0.3109, 0.6748, 0.3931], ["C", "2i", 0.3106, 0.6674, 0.8307], ["C", "2i", 0.4196, 0.7804, 0.2835], ["H", "2i", 0.0455, 0.041, 0.364], ["H", "2i", 0.0495, 0.8031, 0.1133], ["H", "2i", 0.077, 0.5882, 0.1216], ["H", "2i", 0.1854, 0.6898, 0.3574], ["H", "2i", 0.2388, 0.3366, 0.9145], ["H", "2i", 0.2296, 0.2938, 0.3336], ["H", "2i", 0.2844, 0.1167, 0.9306], ["H", "2i", 0.248, 0.3269, 0.4951], ["H", "2i", 0.3247, 0.1738, 0.0722], ["H", "2i", 0.3035, 0.8221, 0.9474], ["H", "2i", 0.3482, 0.9186, 0.2617], ["H", "2i", 0.3782, 0.5993, 0.0405], ["H", "2i", 0.3855, 0.5371, 0.4253], ["H", "2i", 0.407, 0.1479, 0.4402], ["H", "2i", 0.4434, 0.7481, 0.1841], ["H", "2i", 0.4513, 0.2457, 0.6817], ["O", "2i", 0.0396, 0.0535, 0.1551], ["O", "2i", 0.0073, 0.6675, 0.8548], ["O", "2i", 0.1444, 0.5204, 0.6412], ["O", "2i", 0.1493, 0.1277, 0.5153], ["O", "2i", 0.2647, 0.7362, 0.5183], ["O", "2i", 0.2924, 0.0279, 0.7118], ["O", "2i", 0.4582, 0.6008, 0.7776]], "relaxed_in": "r²SCAN+rVV10", "starting_structure": "a measured one from the Crystallography Open Database"}, "ground_state": {"method": "r²SCAN+rVV10", "program": "our DFT code", "energy_above_hull_meV_per_atom": 227, "magnetic_order": "none"}, "notes_on_the_results": {"notes": ["What a shell has below the lowest energy that is counted, as in the 2s bands of N, O and F, is left out, so its count can be short. That limit may run through a band here, so the marks and centres of H 1s may depend on it.", "The remaining notes are on the crystal's structure and ground state.", "Its volume ends 11% smaller than in the measured structure from which it began. The calculation leaves out thermal and zero-point expansion."]}, "run_times": {"this_property": ["Our DFT code, r²SCAN+rVV10 single point with density of states (70 atoms, 48 k-points, 336-point k-mesh for the density of states): 3.6 min on 16 vCPUs (Intel Xeon)."]}}